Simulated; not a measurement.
{"formula": "LaNbGe", "space_group": "P4/nmm", "property": "electric field gradients and quadrupole couplings", "method": {"name": "r²SCAN", "program": "dft", "known_error": "In our tests on 74 crystals, none a known magnet or with a U, 83 quadrupole couplings lay typically 10% from the measured ones, but small ones can be far off, and in four salts with nearly degenerate d orbitals Fe's Mössbauer splittings were mostly 1.6 to 3 times too large."}, "notes": ["The gradients are for atoms at rest. Vzz is the tensor's principal value of largest size. A coupling is the size of eQVzz/h, for the isotope's tabulated quadrupole moment Q (Stone, IAEA, INDC(NDS)-0833, 2021).", "The gradients are those of the magnetic state, whose order, uneven filling of the orbitals or slight distortion can give a site a gradient or an asymmetry that the structure's symmetry forbids. Where it makes a site's atoms differ, the largest is given. An NQR line leaves out the hyperfine field of that order, which would split it.", "The remaining notes are on the crystal's structure and ground state.", "r²SCAN can give a metal moments that are too large, or that the real one lacks, and can choose the wrong order."], "caution": "Some of these results are doubtful; see the notes after them.", "structure": {"origin_choice": 2, "cell": {"a": 4.096, "c": 8.527}, "sites": [["La", "2c", 0.25, 0.25, 0.3509], ["Nb", "2a", 0.75, 0.25, 0], ["Ge", "2c", 0.25, 0.25, 0.7823]], "relaxed_in": "r²SCAN", "starting_structure": "a calculated one from the Alexandria database"}, "values": {"sites": {"La": {"Vzz_1e21_V_per_m2": -2.69, "asymmetry": 0.0, "isotope": "139La", "quadrupole_coupling_size_MHz": 13.4, "highest_NQR_line_MHz": 2.87}, "Nb": {"Vzz_1e21_V_per_m2": 1.02, "asymmetry": 0.0, "Vzz_axis": "along c", "isotope": "93Nb", "quadrupole_coupling_size_MHz": 7.9, "highest_NQR_line_MHz": 1.32}, "Ge": {"Vzz_1e21_V_per_m2": -0.06, "asymmetry": 0.0, "isotope": "73Ge", "quadrupole_coupling_size_MHz": 0.301, "highest_NQR_line_MHz": 0.05}}}, "ground_state": {"method": "r²SCAN", "program": "dft", "energy_above_hull_meV_per_atom": 39, "magnetic_order": "ferromagnetic", "kind_of_order_is_decided_in_this_method": false}, "notes_on_the_results": {"notes": ["By Löwdin's projections, Nb's d orbitals hold 4.25 electrons, and dxy + dx²−y² − (dxz + dyz)/2 − dz² is +0.12, with z along the axis of Vzz. These counts move charge from anions to cations, so they compare only between sites with like neighbours, and to about 0.03 electron. A positive imbalance makes Vzz more positive, but uneven p orbitals, which aren't counted, often outweigh it.", "At La and Ge, a coarser mesh of k-points may change the gradient by up to a quarter, or by 0.04 × 10²¹ V/m² where it is small.", "The remaining notes are on the crystal's structure and ground state.", "The magnetic order is undecided, since a rougher run with opposed spins, which are slight within the atomic spheres, ended near or below parallel spins and wasn't followed up."]}, "run_times": {"this_property": ["r²SCAN single point with electric field gradients, 2 runs (6 atoms, spin-polarised): 32 s (1,210 k-points) and 48 s (2,744 k-points) on 16 vCPUs (AMD EPYC).", "r²SCAN single point (6 atoms, 576 k-points, spin-polarised): 70 s on 4 vCPUs (AMD EPYC).", "Together these used 26 vCPU-minutes."]}}